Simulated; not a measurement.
{"formula": "PtS", "space_group": "P4_2/mmc", "property": "vacancy", "of": {"defect": "S vacancy", "charge": 0}, "method": {"name": "r²SCAN supercell, relaxed in a fixed cell", "program": "dft", "known_error": "In 25 pure metals the vacancy's energy was 0.3 eV from the measured one on average and up to 1.1 eV off, and five vacancies other than O's in compounds with a gap were 0.2 to 1.1 eV too low; no alloy or metallic compound was checked, and of magnetic compounds only two oxides, whose O vacancies were 0.3 and 0.9 eV too high."}, "notes": ["It is in a supercell of 64 atoms that repeats every 11.6 Å.", "In the compound the chemical potential of S is at most its element's, and wherever it is lower, the vacancy costs less by as much.", "Only the neutral defect was calculated, though in a crystal with a gap a charged one may cost less.", "The values leave out spin–orbit coupling."], "caution": "The crystal's structure or ground state is in some doubt; see the notes after the results.", "structure": {"cell": {"a": 3.495, "c": 6.112}, "sites": [["Pt", "2c", 0, 0.5, 0], ["S", "2e", 0, 0, 0.25]], "relaxed_in": "r²SCAN", "starting_structure": "a measured one from the Crystallography Open Database"}, "values": {"formation_energy_with_its_atom_put_in_its_element_eV": 3.85, "the_same_with_no_atom_moved_eV": 4.1, "element_as": "orthorhombic S₈ (space group Fddd)", "change_of_net_moment_muB": 0.0}, "ground_state": {"method": "r²SCAN", "program": "dft", "energy_above_hull_meV_per_atom": 0, "magnetic_order": "none"}, "notes_on_the_results": {"notes": ["Relaxing moves the nearest atoms: 4 Pt by 0.11 Å inwards on average.", "The crystal's gap in r²SCAN is 0.79 eV, and the vacancy leaves no level deep in it, and no free electrons or holes. Its filled levels lie in the valence band or near it, so any electrons that it frees have gone there.", "A learned potential (PET-OMat) gave DFT its first guess. It also pushed the atoms around this vacancy to look for other minima, and the lowest that it reached in that way led DFT to a higher form. Also relaxed: the same site from a pushed guess, 0.45 eV higher (its largest move is Pt's 1.44 Å and its tightest new contact is Pt–Pt at 2.67 Å).", "The remaining notes are on the crystal's structure and ground state.", "Learned potentials relaxed some other structures of this formula and put them higher, and DFT didn't calculate them, so one may still be lower.", "At its size, the gap in r²SCAN is typically 20 to 40% too narrow, by our tests, and can be under half the real one."]}, "run_times": {"this_property": ["The learned potential PET-OMat, relaxations of a supercell with a vacancy (63 atoms, 1 defect position): 31 s on 16 vCPUs (AMD EPYC).", "r²SCAN relaxation in a fixed cell, 4 runs (2×2×2 k-mesh): from 1.9 min (64 atoms, 4 steps) to 4.5 min (63 atoms, spin-polarised, 4 steps) on 16 vCPUs, summing to 12 min.", "r²SCAN single point, 5 runs (63 atoms): from 45 s (32 k-points) to 86 s (2×2×2 k-mesh, spin-polarised) on 16 vCPUs (AMD EPYC), summing to 5.8 min.", "r²SCAN single point, 2 runs: 1 s (4 atoms, 128 k-points) and 1.9 min (63 atoms, 2×2×2 k-mesh) on 4 vCPUs (AMD EPYC).", "Together these used 5.1 vCPU-hours.", "Its runs, timed or not, include those on the perfect crystal, but not any shared ones behind its element's energy."]}}